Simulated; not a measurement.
{"formula": "LiRhI4", "space_group": "C2/m", "property": "Bader charges", "method": {"name": "r²SCAN+rVV10, with Bader's analysis of the density", "program": "our DFT code", "known_error": "In our tests on over 100 crystals, our DFT code's and VASP's mean charges of an element differed by 0.01 e in the median, and by about 0.3 e at most, in perchlorates, where our DFT code's match a calculation with all the electrons."}, "notes": ["Sites are numbered by element in the order of the structure's list, and are given only where an element's atoms differ by 0.05 e or more.", "A Bader charge is not an oxidation state: in a salt it's usually smaller, and in an alloy it also counts how the atoms share the space.", "Our own script averages the atoms' charges, and gives any maximum of the density on a bond between two like atoms of a non-metal or metalloid to those atoms.", "The values leave out spin–orbit coupling."], "caution": "The crystal's structure or ground state is in some doubt; see the notes after the results.", "values": {"mean_charges_e": {"Li": 0.89, "Rh": 0.31, "I": -0.3}, "charges_of_unlike_sites_e": {"I1": -0.15, "I2": -0.45}, "mean_basin_volumes_Å3": {"Li": 3.9, "Rh": 16.6, "I": 39.8}}, "structure": {"cell": {"a": 12.917, "b": 3.994, "c": 7.066, "beta": 99.96}, "sites": [["Li", "2a", 0, 0, 0], ["Rh", "2d", 0, 0.5, 0.5], ["I", "4i", 0.1161, 0, 0.3905], ["I", "4i", 0.375, 0, 0.1503]], "relaxed_in": "r²SCAN+rVV10", "starting_structure": "a calculated one from the Alexandria database"}, "ground_state": {"method": "r²SCAN+rVV10", "program": "our DFT code", "energy_above_hull_meV_per_atom": 34, "magnetic_order": "none"}, "notes_on_the_results": {"notes": ["The remaining notes are on the crystal's structure and ground state.", "In our tests on compounds of Rh, Ir, Pd, Pt or Au with oxygen or a halogen, so narrow a gap in r²SCAN+rVV10 was typically 45 to 65% narrower than HSE06's, which may itself be too wide."]}, "run_times": {"this_property": ["Our DFT code, r²SCAN+rVV10 single point with Bader charges (6 atoms, 225 k-points): 35 s on 4 vCPUs (Intel Xeon)."]}}